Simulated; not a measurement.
{"formula": "Cu3Mo2O9", "space_group": "Pnma", "property": "Bader charges", "method": {"name": "r²SCAN+U (U = 3 eV on Cu and 2.7 eV on Mo), with Bader's analysis of the density", "program": "our DFT code", "known_error": "In our tests on over 100 crystals, our DFT code's and VASP's mean charges of an element differed by 0.01 e in the median, and by about 0.3 e at most, in perchlorates, where our DFT code's match a calculation with all the electrons."}, "notes": ["Sites are numbered by element in the order of the structure's list, and are given only where an element's atoms differ by 0.05 e or more.", "A Bader charge is not an oxidation state: in a salt it's usually smaller, and in an alloy it also counts how the atoms share the space.", "Our own script averages the atoms' charges, and gives any maximum of the density on a bond between two like atoms of a non-metal or metalloid to those atoms.", "The remaining notes are on the crystal's structure and ground state.", "In our tests on ten oxides and oxychlorides of divalent Cu, the gap in r²SCAN with a U missed measured ones by 0.4 eV on average, and was from 1.0 too narrow to 0.4 too wide.", "r²SCAN+U can choose the wrong magnetic order, or give one to a crystal that really has none."], "values": {"mean_charges_e": {"Cu": 1.31, "Mo": 2.77, "O": -1.05}, "charges_of_unlike_sites_e": {"O1": -1.06, "O2": -1.12, "O3": -1.04, "O4": -0.94, "O5": -1.01, "O6": -1.08, "O7": -1.07}, "mean_basin_volumes_Å3": {"Cu": 9.9, "Mo": 11.2, "O": 15.6}}, "structure": {"cell": {"a": 7.739, "b": 6.869, "c": 14.608}, "sites": [["Cu", "4a", 0, 0, 0], ["Cu", "4c", 0.1582, 0.25, 0.1366], ["Cu", "4c", 0.2992, 0.25, 0.9343], ["Mo", "4c", 0.1434, 0.25, 0.3835], ["Mo", "4c", 0.2458, 0.25, 0.6616], ["O", "4c", 0.0406, 0.25, 0.6078], ["O", "4c", 0.0911, 0.25, 0.0095], ["O", "4c", 0.1858, 0.25, 0.2653], ["O", "4c", 0.2158, 0.25, 0.778], ["O", "4c", 0.4226, 0.25, 0.0972], ["O", "8d", 0.1314, 0.5384, 0.1278], ["O", "8d", 0.2364, 0.037, 0.4334]], "relaxed_in": "r²SCAN+U (U = 3 eV on Cu and 2.7 eV on Mo)", "starting_structure": "a calculated one from the Materials Project"}, "ground_state": {"method": "r²SCAN+U", "program": "our DFT code", "energy_above_hull_meV_per_atom": 9, "magnetic_order": "antiferromagnetic"}, "notes_on_the_results": {"notes": ["The remaining notes are on the crystal's structure and ground state.", "The crystal's relaxation began in space group Pna2_1 with 56 atoms in the primitive cell, and ended within 0.03 Å of the higher symmetry of space group Pnma."]}, "run_times": {"this_property": ["Our DFT code, r²SCAN+U single point with Bader charges (56 atoms, 60 k-points, spin-polarised): 12 min on 16 vCPUs (AMD EPYC)."]}}